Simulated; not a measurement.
{"formula": "BaCaLa2Te4", "space_group": "P2/m", "property": "relaxed structure and formation energy", "method": {"name": "r²SCAN+rVV10", "program": "our DFT code"}, "notes": ["A learned potential took the relaxation's first steps, and DFT finished it. No distortion of lower symmetry was looked for, except any that an order of spins or orbitals brings, so the crystal may be unstable against one.", "The values with spin–orbit coupling rest on a further run, with no atom moved. All the others leave it out.", "The hull is built from a list of measured and predicted phases of these elements, in the same method. Most of those were relaxed by a learned potential and then loosely by DFT, which in a few left the potential's cell as it was.", "The states at the Fermi level are averaged over about 0.1 eV.", "A label such as La1 counts that element's sites, in the structure's order.", "The formation energy is relative to bcc Ba, fcc Ca, double hcp La and trigonal Te.", "Our list of phases has no other structure of this formula, so none was compared."], "values": {"formation_energy_eV_per_atom": -1.871, "energy_above_hull_meV_per_atom": 60, "cohesive_energy_eV_per_atom": 4.74, "band_gap_eV": 0.0, "states_at_fermi_level_per_eV_per_atom": 0.51, "unenhanced_sommerfeld_coefficient_mJ_per_K2_per_mol_of_atoms": 1.19, "density_g_per_cm3": 5.67, "volume_Å3_per_atom": 35.35, "magnetic_order": "none", "formation_energy_with_spin_orbit_eV_per_atom": -1.864, "band_gap_with_spin_orbit_eV": 0.0, "states_at_fermi_level_with_spin_orbit_per_eV_per_atom": 0.51, "dimensions_of_bonding": 3, "is_polar": false, "nearest_neighbours_Å": {"La–Te": 3.21, "Ca–Te": 3.25, "Ba–Te": 3.36}, "neighbours": {"Ba": "6 Te at 3.36 Å [BaTe₆ octahedron, angles 86 to 94°]", "Ca": "6 Te at 3.25 Å [CaTe₆ octahedron, angles 87 to 93°]", "La1": "6 Te at 3.32 Å [LaTe₆ octahedron]", "La2": "6 Te at 3.21 Å [LaTe₆ octahedron]", "Te1": "3 La (1 at 3.21 and 2 at 3.32 Å), 2 Ca at 3.25 Å and 1 Ba at 3.36 Å", "Te2": "3 La (2 at 3.21 and 1 at 3.32 Å), 1 Ca at 3.25 Å and 2 Ba at 3.36 Å"}, "lowest_mixture_of_other_formulas": [{"formula": "LaTe", "space_group": "Fm-3m", "share_of_atoms": 0.5, "formation_energy_eV_per_atom": -1.842, "structure_is_from": "the Materials Project"}, {"formula": "BaTe", "space_group": "Fm-3m", "share_of_atoms": 0.25, "formation_energy_eV_per_atom": -2.114, "structure_is_from": "the Materials Project"}, {"formula": "CaTe", "space_group": "Fm-3m", "share_of_atoms": 0.25, "formation_energy_eV_per_atom": -1.927, "structure_is_from": "the Materials Project"}], "energy_above_that_mixture_meV_per_atom": 60}, "structure": {"cell": {"a": 8.001, "b": 4.605, "c": 8.121, "beta": 109.06}, "sites": [["Ba", "1a", 0, 0, 0], ["Ca", "1e", 0.5, 0.5, 0], ["La", "1f", 0, 0.5, 0.5], ["La", "1g", 0.5, 0, 0.5], ["Te", "2m", 0.2611, 0, 0.7499], ["Te", "2n", 0.2645, 0.5, 0.2589]], "relaxed_in": "r²SCAN+rVV10", "before_relaxation": {"source": "a calculated one from the Alexandria database", "space_group": "P2/m", "cell": {"a": 8.048, "b": 4.633, "c": 8.174, "beta": 109.05}, "sites": [["Ba", "1a", 0, 0, 0], ["Ca", "1e", 0.5, 0.5, 0], ["La", "1f", 0, 0.5, 0.5], ["La", "1g", 0.5, 0, 0.5], ["Te", "2m", 0.2608, 0, 0.7481], ["Te", "2n", 0.265, 0.5, 0.261]]}}, "repeats": [{"of": "relaxation and ground state", "report": ["VASP relaxed BaCaLa₂Te₄ again in r²SCAN+rVV10, from our DFT code's structure but with its own starting spins, with VASP's own PAW files and energies of the elements. Our DFT code's values are in brackets.", "It has space group P2/m, with a = 8.006 Å (8.001 Å), b = 4.604 Å (4.605 Å), c = 8.129 Å (8.121 Å), β = 108.88° (109.06°), and no atom shifted by more than 0.004 Å within the cell.", "Formation energy: −1.868 eV per atom (−1.871).", "Volume: 35.44 Å³ per atom (35.35).", "Gap: 0.00 eV (0.00)."], "run_times": {"this_calculation": ["The learned potential PET-OMat, finite-difference Hessian to precondition DFT's relaxation, 3 runs (8 atoms): 9 to 11 s each on 4 vCPUs (AMD EPYC), summing to 31 s."]}}], "notes_on_the_results": {"notes": ["Through its 6 Te, Ba shares edges with 2 Ba, 4 Ca and 6 La, and corners with 6 La. Through its 6 Te, Ca shares edges with 4 Ba, 2 Ca and 6 La, and corners with 6 La. Through its 6 Te, La1 shares edges with 4 Ba, 2 Ca and 6 La, and corners with 6 Ca. Through its 6 Te, La2 shares edges with 2 Ba, 4 Ca and 6 La, and corners with 6 Ba.", "No lower state came from starting with parallel or opposed spins."], "on_the_method": {"known_error": "On compounds with a large volume per atom in our tests, it missed measured formation enthalpies by 0.06 eV per atom and volumes by 1.7% on average. Its competing phases and elements may have used any of our builds. Put on one zero, their energies agreed within 0.13 meV per atom in nine of ten, but about one magnetic run in fifty ended in another state."}}, "run_times": {"relaxation_and_ground_state": ["The learned potential PET-MAD, first guess at the structure, which DFT may not use (8 atoms): 15 s on 4 vCPUs (AMD EPYC).", "Our DFT code, r²SCAN+rVV10 single point, 6 runs (8 atoms): from 14 s (120 k-points, light settings) to 16 s (140 k-points, light settings) on 4 vCPUs (AMD EPYC), summing to 90 s.", "Our DFT code, r²SCAN+rVV10 single point, 7 runs (spin-polarised, light settings): from 8 s (8 atoms, 120 k-points) to 18 s (16 atoms, 60 k-points) on 16 vCPUs (AMD EPYC), summing to 76 s.", "Our DFT code, r²SCAN+rVV10 relaxation, 2 runs (8 atoms): 14 s (140 k-points, 6 steps) and 19 s (320 k-points, 4 steps) on 16 vCPUs (AMD EPYC).", "Our DFT code, r²SCAN+rVV10 single point with band energies (8 atoms, 144 k-points, bands at 236 k-points): 8 s on 16 vCPUs (AMD EPYC).", "Our DFT code, r²SCAN+rVV10 single point with density of states (8 atoms, 72 k-points, 576-point k-mesh for the density of states): 10 s on 16 vCPUs (AMD EPYC).", "Our DFT code, r²SCAN+rVV10+SOC single point with density of states (8 atoms, 72 k-points, 576-point k-mesh for the density of states): 62 s on 16 vCPUs (AMD EPYC).", "Together these used 57 vCPU-minutes."]}}